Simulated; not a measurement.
{"formula": "Pd8Al2Sn", "space_group": "C2/m", "property": "relaxed structure and formation energy", "method": {"name": "r²SCAN", "program": "dft", "known_error": "On alloys and other crystals with few anions or none in our tests, it missed measured formation enthalpies by 0.05 eV per atom and volumes by 1.5% on average. Its competing phases and elements may have used any of our builds. Put on one zero, their energies agreed within 0.13 meV per atom in nine of ten, but about one magnetic run in fifty ended in another state."}, "notes": ["A learned potential took the relaxation's first steps, and DFT finished it. No distortion of lower symmetry was looked for, except any that an order of spins or orbitals brings, so the crystal may be unstable against one.", "The values with spin–orbit coupling rest on a further run, with no atom moved. All the others leave it out.", "The hull is built from a list of measured and predicted phases of these elements, in the same method. Most of those were relaxed by a learned potential and then loosely by DFT, which in a few left the potential's cell as it was.", "In our tests the cohesive energies of 22 transition metals missed by 0.4 eV per atom on average, and a compound carries its elements' errors in proportion.", "The states at the Fermi level are averaged over about 0.1 eV.", "A label such as Pd1 counts that element's sites, in the structure's order.", "The formation energy is relative to fcc Pd (ferromagnetic in r²SCAN, unlike the real metal; the moments lower that metal by about 10 meV per Pd atom), fcc Al and grey Sn.", "Our list of phases has no other structure of this formula, so none was compared.", "r²SCAN puts grey tin, the reference for Sn, about 0.1 eV per atom too far below white tin, the metal (against the real difference in Mehl et al., arXiv:2010.07168). So a metal's formation energy can be about 0.1 eV too high for each Sn atom, as our fit to measured intermetallics also finds, with a wide scatter. That changes its energy above the hull only where elemental Sn is a competing phase."], "structure": {"cell": {"a": 13.809, "b": 4.075, "c": 6.263, "beta": 108.93}, "sites": [["Pd", "4i", 0.1039, 0, 0.4724], ["Pd", "4i", 0.178, 0, 0.9345], ["Pd", "4i", 0.336, 0, 0.7619], ["Pd", "4i", 0.4611, 0, 0.265], ["Al", "4i", 0.2882, 0, 0.3377], ["Sn", "2a", 0, 0, 0]], "relaxed_in": "r²SCAN", "before_relaxation": {"source": "a calculated one from the Alexandria database", "space_group": "C2/m", "cell": {"a": 14.037, "b": 4.079, "c": 6.323, "beta": 108.43}, "sites": [["Pd", "4i", 0.1027, 0, 0.4747], ["Pd", "4i", 0.1778, 0, 0.9362], ["Pd", "4i", 0.3343, 0, 0.7569], ["Pd", "4i", 0.462, 0, 0.2637], ["Al", "4i", 0.2899, 0, 0.3341], ["Sn", "2a", 0, 0, 0]]}}, "values": {"formation_energy_eV_per_atom": -0.613, "energy_above_hull_meV_per_atom": 34, "cohesive_energy_eV_per_atom": 4.54, "band_gap_eV": 0.0, "states_at_fermi_level_per_eV_per_atom": 0.38, "unenhanced_sommerfeld_coefficient_mJ_per_K2_per_mol_of_atoms": 0.9, "density_g_per_cm3": 10.2, "volume_Å3_per_atom": 15.16, "magnetic_order": "none", "formation_energy_with_spin_orbit_eV_per_atom": -0.608, "band_gap_with_spin_orbit_eV": 0.0, "states_at_fermi_level_with_spin_orbit_per_eV_per_atom": 0.39, "dimensions_of_bonding": 3, "is_polar": false, "nearest_neighbours_Å": {"Pd–Al": 2.49, "Pd–Sn": 2.62}, "neighbours": {"Pd1": "3 Al (2 at 2.58 and 1 at 2.93 Å), 8 Pd at 2.74 to 3.00 Å and 1 Sn at 2.84 Å", "Pd2": "3 Al (1 at 2.49 and 2 at 2.79 Å), 1 Sn at 2.62 Å and 8 Pd at 2.73 to 2.84 Å [cuboctahedron]", "Pd3": "3 Al (1 at 2.52 and 2 at 2.60 Å), 8 Pd at 2.73 to 3.13 Å and 2 Sn at 3.05 Å", "Pd4": "1 Al at 2.57 Å, 9 Pd at 2.79 to 3.06 Å and 2 Sn at 2.79 Å [cuboctahedron]", "Al": "10 Pd at 2.49 to 2.93 Å", "Sn": "12 Pd at 2.62 to 3.05 Å [cuboctahedron]"}, "shortest_distances_of_other_pairs_Å": {"Al–Al": 3.28, "Al–Sn": 3.85}, "lowest_mixture_of_other_formulas": [{"formula": "Pd5Al2", "space_group": "Pnma", "share_of_atoms": 0.636, "formation_energy_eV_per_atom": -0.731, "structure_is_by_analogy": true}, {"formula": "Pd3Sn", "space_group": "Pm-3m", "share_of_atoms": 0.364, "formation_energy_eV_per_atom": -0.5, "structure_is_from": "the Materials Project"}], "energy_above_that_mixture_meV_per_atom": 34}, "notes_on_the_results": {"notes": ["No lower state came from starting with parallel spins."]}, "run_times": {"relaxation_and_ground_state": ["The learned potential PET-MAD, first guess at the structure, which DFT may not use (11 atoms): 11 s on 4 vCPUs (AMD EPYC).", "r²SCAN single point, 2 runs (11 atoms): 14 s (200 k-points, light settings) and 20 s (72 k-points, spin-polarised) on 4 vCPUs (AMD EPYC).", "r²SCAN single point, 3 runs (11 atoms): from 5 s (200 k-points, spin-polarised, light settings) to 13 s (576 k-points) on 16 vCPUs (AMD EPYC), summing to 26 s.", "r²SCAN relaxation, 2 runs (11 atoms): 13 s (243 k-points, 5 steps) and 15 s (576 k-points, 4 steps) on 16 vCPUs (AMD EPYC).", "r²SCAN single point with band energies (11 atoms, 300 k-points, bands at 348 k-points): 22 s on 16 vCPUs (AMD EPYC).", "r²SCAN single point with density of states (11 atoms, 135 k-points, 1,080-point k-mesh for the density of states): 10 s on 16 vCPUs (AMD EPYC).", "r²SCAN+SOC single point with density of states (11 atoms, 135 k-points, 1,080-point k-mesh for the density of states): 52 s on 16 vCPUs (AMD EPYC).", "Together these used 40 vCPU-minutes."]}}